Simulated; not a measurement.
{"formula": "SrEu2Al2Ge4", "space_group": "C2/m", "property": "Mössbauer parameters", "of": {"nucleus": "151Eu"}, "method": {"name": "r²SCAN", "program": "dft", "known_error": "In our tests its isomer shifts missed 26 measured ones by 1.3 mm/s on average, of a range of 14."}, "notes": ["The parameters are for atoms at rest. Velocities are for the γ ray of 21.54 keV. The coupling is eQVzz, for the ground level's tabulated quadrupole moment Q of +903 mb (Stone, IAEA, INDC(NDS)-0833, 2021).", "The isomer shift is against EuF₃, from the density at the nucleus by a straight line that is fitted to the measured shifts of 26 sites. It spreads the shifts of Eu(II) about half as widely again as they are measured. For Eu(III) it has held only in oxides and a fluoride. Beside Cl and Br, r²SCAN left that ion partly divalent, and its shift 4 mm/s too low. We haven't compared this nucleus's calculated couplings with measured ones.", "Spin–orbit coupling is left out, which can move the gradients at and beside Eu. In our tests it moved some heavy elements' by next to nothing, and Bi's in Bi₂Se₃ by over half.", "The gradients are those of the magnetic state, whose order, uneven filling of the orbitals or slight distortion can give a site a gradient or an asymmetry that the structure's symmetry forbids.", "In a metal, Eu that is really trivalent or of intermediate valence can come out too nearly divalent, with a shift that is several mm/s too low.", "The remaining notes are on the crystal's structure and ground state.", "r²SCAN puts Eu's filled 4f levels too high, which narrows the gap of a compound of divalent Eu or closes it, and its volume can be 5% too small.", "r²SCAN can choose the wrong magnetic order in a metal."], "caution": "The crystal's structure or ground state is in some doubt; see the notes after the results.", "structure": {"cell": {"a": 12.319, "b": 4.17, "c": 8.771, "beta": 110.62}, "sites": [["Sr", "2a", 0, 0, 0], ["Eu", "4i", 0.3931, 0, 0.3145], ["Al", "4i", 0.2964, 0, 0.6489], ["Ge", "4i", 0.1027, 0, 0.3928], ["Ge", "4i", 0.287, 0, 0.9446]], "relaxed_in": "r²SCAN", "starting_structure": "a calculated one from the Open Quantum Materials Database"}, "values": {"sites": {"Eu": {"isomer_shift_mm_per_s": -9.7, "quadrupole_coupling_mm_per_s": -7.02, "Vzz_1e21_V_per_m2": -5.59, "asymmetry": 0.58, "Vzz_axis": "along b"}}}, "ground_state": {"method": "r²SCAN", "program": "dft", "energy_above_hull_meV_per_atom": 0, "magnetic_order": "ferromagnetic", "kind_of_order_is_decided_in_this_method": false}, "notes_on_the_results": {"notes": ["No hyperfine field is given, since in our tests at Eu and Gd its contact part was 3 to 8 times the whole measured field.", "The remaining notes are on the crystal's structure and ground state.", "The magnetic order is undecided, since the lowest states are too close to rank with confidence."]}, "run_times": {"this_property": ["r²SCAN single point with electric field gradients, 2 runs (9 atoms, spin-polarised): 2.1 min (972 k-points) and 3.1 min (1,920 k-points) on 16 vCPUs (Intel Xeon)."]}}